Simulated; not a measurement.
{"formula": "Pd(IO3)2", "space_group": "Pbca", "property": "point defect", "of": {"defect": "S on O's site", "site": ["O", "8c", 0.1178, 0.6764, 0.6054]}, "method": {"name": "HSE06 supercell at one k-point, with the atoms held where r²SCAN+rVV10 left them after a search in PBEsol, and corrected for its size", "program": "VASP 6.6.1, with our DFT code for the band gap and the permittivities, and pydefect 0.10.1 for the correction"}, "notes": ["Charges from +2 to −2 were calculated, in a supercell of 144 atoms whose images lie 11.9 Å apart. There, at one mean-value k-point, away from Γ, VASP relaxed 18 defect structures with PBEsol, and then, with r²SCAN+rVV10, the best at each charge that the defect held. A relaxation stops, often at its first step in the second functional, once it is predicted to gain under 4 meV more in the first or 8 meV in the second, and that gain is counted. One that runs out of steps may have up to 50 meV left. The size correction (after Kumagai and Oba) uses a static permittivity of 8.5 to 9.7 by axis. Of three sites it is on the one that is lowest at a charge of 0, by 0.32 and 0.74 eV in PBEsol. Its other charges were started only there, and on another site its levels may differ.", "An electron that might trap itself beside it wasn't sought. Only the nearest neighbours are listed, so longer bonds may be left out.", "In such a compound of Pd, HSE06's gap may be too wide as well as too narrow, and the levels' depths err with it.", "The remaining notes are on the crystal's structure and ground state.", "In our tests on compounds of Rh, Ir, Pd, Pt or Au with oxygen or a halogen, the gap in r²SCAN+rVV10 was typically 30 to 50% narrower than HSE06's, which may itself be too wide."], "values": {"host_band_gap_eV": 2.85, "stable_charges": [1, 0], "transition_levels": [{"charges": "+1/0", "above_valence_band_eV": 0.6, "below_conduction_band_eV": 2.26}]}, "structure": {"cell": {"a": 5.858, "b": 5.947, "c": 14.876}, "sites": [["Pd", "4a", 0, 0, 0], ["I", "8c", 0.0355, 0.076, 0.3482], ["O", "8c", 0.1178, 0.6764, 0.6054], ["O", "8c", 0.1849, -0.0138, 0.4495], ["O", "8c", 0.2429, 0.7216, 0.2853]], "relaxed_in": "r²SCAN+rVV10", "starting_structure": "a measured one from the Crystallography Open Database"}, "ground_state": {"method": "r²SCAN+rVV10", "program": "our DFT code", "energy_above_hull_meV_per_atom": 7, "magnetic_order": "none"}, "notes_on_the_results": {"notes": ["VASP then ran HSE06 on four of the defect's structures and on the perfect cell, with the atoms held. Those are the states that were stable in r²SCAN or might become so, and the hybrid hasn't tested any other charge. The valence-band top is the perfect cell's highest level, moved by r²SCAN's step from its k-point to the true top, and the gap of 2.9 eV is HSE06's by our DFT code. These values leave out spin–orbit coupling, which narrows the ground state's gap by 0.04 eV.", "As the Fermi level rises through the gap, the defect's charge goes from +1 to 0. (+1/0) lies 0.60 eV above the valence-band top and 2.26 eV below the conduction-band bottom. No negative state was found to be stable in the gap.", "Counting from the valence-band top, the study from r²SCAN+rVV10's energies, in the same gap, has (+2/+1) at 0.42 eV; (+1/0) at 0.93 eV.", "At a charge of 0, it has 1 Pd at 2.17 Å and 1 I at 2.36 Å, where O had 1 I at 1.86 Å and 1 Pd at 2.01 Å, and lies 0.3 Å off the site. At a charge of +1, with one unpaired electron and 74% of the atoms' spin on one Pd and one S, it has 1 Pd at 2.18 Å and 1 I at 2.46 Å, where O had 1 I at 1.86 Å and 1 Pd at 2.01 Å, and lies 0.5 Å off the site."], "on_the_method": {"known_error": "This sort of defect wasn't checked systematically, but donors' levels deeper than 0.1 eV were 0.3 eV from measured ones on average, and anion vacancies' 0.5 eV."}}, "run_times": {"this_property": ["Our DFT code, r²SCAN single point (36 atoms, 18 k-points): 19 s on 4 vCPUs (AMD EPYC).", "Our DFT code, r²SCAN single point (36 atoms, 80 k-points): 33 s on 16 vCPUs (Intel Xeon).", "Our DFT code, r²SCAN single point with band energies, 3 runs (36 atoms, 18 k-points): from 10 s (bands at 10 k-points) to 27 s (bands at 50 k-points) on 16 vCPUs, summing to 51 s.", "Our DFT code, HSE06 single point with band energies (36 atoms, 36 k-points, bands at 4 k-points): 7.5 min on 32 vCPUs (Intel Xeon).", "Our DFT code, r²SCAN single point with band energies (36 atoms, 36 k-points, bands at 4 k-points): 29 s on 16 vCPUs (Intel Xeon).", "Our DFT code, r²SCAN DFPT Γ-point phonons, permittivity and Born charges with their ground state (36 atoms, 32 k-points, further k-points of its own for the field's response): 3.0 min on 16 vCPUs (AMD EPYC).", "pydefect, finite-size charge corrections, 22 runs: 2 to 4 s each on 4 vCPUs, summing to 58 s.", "Its runs, timed or not, include those on the perfect crystal, and the semilocal search for the defect's structures."]}}